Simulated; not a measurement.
{"formula": "Fr2SnTeS2", "space_group": "C2/m", "property": "Mössbauer parameters", "of": {"nucleus": "119Sn"}, "method": {"name": "r²SCAN+rVV10", "program": "dft", "known_error": "In our tests its isomer shifts missed 27 measured ones by 0.12 mm/s on average, and its splittings were typically a quarter off, and too large for tin(II)."}, "notes": ["The parameters are for atoms at rest. Velocities are for the γ ray of 23.87 keV. The splitting has the sign of eQVzz, for the excited level's tabulated quadrupole moment Q of −132 mb (Stone, IAEA, INDC(NDS)-0833, 2021).", "The isomer shift is against CaSnO₃ or SnO₂, from the density at the nucleus by a straight line that is fitted to the measured shifts of 27 sites. How well it ranks similar crystals hasn't been tested.", "Spin–orbit coupling is left out, which can move the gradients at and beside Sn and Te. In our tests it moved some heavy elements' by next to nothing, and Bi's in Bi₂Se₃ by over half.", "Where the asymmetry is near 1, the signs and Vzz's axis say little.", "The remaining notes are on the crystal's structure and ground state.", "Nearly all the compounds of Fr from which the hull is built are copies of like elements' compounds, so a missing competing phase is likelier than usual.", "The gap in r²SCAN+rVV10 is typically 20 to 30% too narrow, by our tests."], "structure": {"cell": {"a": 14.587, "b": 7.615, "c": 10.678, "beta": 125.03}, "sites": [["Fr", "4i", 0.071, 0, 0.3546], ["Fr", "4i", 0.2691, 0, 0.1435], ["Sn", "4i", 0.3837, 0, 0.8144], ["Te", "4i", 0.4028, 0, 0.5792], ["S", "4g", 0, 0.2618, 0], ["S", "4i", 0.2061, 0, 0.7679]], "relaxed_in": "r²SCAN+rVV10", "starting_structure": "a guess, made by putting other elements into another crystal's structure, with its cell estimated from like compounds, by learned potentials and a fit to DFT's volumes"}, "values": {"sites": {"Sn": {"isomer_shift_mm_per_s": 1.47, "quadrupole_splitting_mm_per_s": 1.33, "Vzz_1e21_V_per_m2": -14.4, "asymmetry": 0.84, "Vzz_axis": "at 26° to its shortest bond (to S)"}}}, "ground_state": {"method": "r²SCAN+rVV10", "program": "dft", "energy_above_hull_meV_per_atom": 0, "magnetic_order": "none"}, "notes_on_the_results": {"notes": ["By Löwdin's projections, Sn's valence shell holds 1.22 s and 2.08 p electrons, of which the p orbital along the axis of Vzz holds 0.75 electrons, and the two across it 0.67 each on average. These counts move charge from anions to cations, so they compare only between sites with like neighbours, and to about 0.03 electron. In our tests an imbalance of under 0.2 electron followed the gradient poorly. In a few test crystals an s electron was worth about +3.6 mm/s of shift, and a p electron −0.4."]}, "run_times": {"this_property": ["r²SCAN+rVV10 single point with electric field gradients (12 atoms, 96 k-points): 9 s on 16 vCPUs (AMD EPYC).", "r²SCAN+rVV10 single point (12 atoms, 96 k-points): 32 s on 16 vCPUs (Intel Xeon).", "Together these used 11 vCPU-minutes."]}}